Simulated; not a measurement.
{"material": "amorphous B₀.₅Sc₀.₅O₀.₉₁N₀.₃₉ on GaN", "family": "amorphous insulators on GaN and silicon carbide", "design": {"channel": "GaN", "host": "Sc", "guest": "B", "share": 0.5, "nitrogen": 0.3}, "what": "one periodic stack of amorphous B₀.₅Sc₀.₅O₀.₉₁N₀.₃₉ and GaN(0001), with two interfaces", "formula": "Ga120Sc28B28H18N144O57", "method": "Quenched from the melt with the learned potential PET-MAD, and partly relaxed in r²SCAN with the channel's inner planes held. The barriers use this stack's line-up, HSE06 edges for the channel, and dielectric-dependent PBE0 edges for the vibrating glass. The channel is two mirrored halves, whose backs are capped with hydrogen and face each other across a gap.", "check_against_measurements": {"summary": "Barriers for holes were compared with 18 photoemission values from three groups, mostly of simple oxides on GaN. A change of insulator within one group's values was 0.63 eV off, against 1.03 eV for predicting no change, but among the metal oxides alone it was hardly better than predicting no change. Barriers for electrons failed the same check (1.6 eV off, no better than no change), and oxynitrides, the interface's own dipole and the other properties are unchecked.", "properties": {"barrier for holes": {"bar": "missed, with an error in a change of 0.63 eV, where 0.5 was allowed and predicting no change gives 1.03", "least_change_taken_as_resolved": "0.65 eV"}}, "failed": {"barrier for electrons": "an error in a change of 1.63 eV, against a bar of 0.50 and 1.60 for predicting no change"}}, "known_limit": "Against 12 measured cases on GaN and SiC, ten of this method's conduction edges were within about 0.8 eV, as often high as low. MgO's was about 3 eV too low, and that of an oxide of Al and Ti 1.5 eV too high. So a change in the barrier for electrons between insulators was no better than predicting none.", "caveats": ["By our own rule, a cell is partly crystallised if its cations' strongest Bragg peak is over half a perfect crystal's. Glassy ones have 0.15 to 0.4 of it, and some lie between.", "The hybrid's gaps of these glasses can miss those of real films by about 2 eV either way. Silica's is 9.9 eV against a measured 8.9 (Afanas'ev and Stesmans, 2000), and MgO's barriers on GaN are 2.3 eV for holes and 0.1 for electrons, against a measured 1.2 and 2.8 (Supardan and colleagues, 2019)."], "quench_ps": 14.1, "partly_crystallised": false, "strongest_bragg_peak_of_the_cations": 0.193, "barriers_ev": {"electrons": 2.695, "holes": -0.348}, "r2scan_gap_at_one_k_point_ev": 1.28, "largest_force_left_ev_angstrom": 0.096, "structure_from_learned_potential": {"lattice_angstrom": [[9.567, 5.524, 0.0], [-9.567, 5.524, 0.0], [0.0, 0.0, 46.365]], "sites_fractional": [["Ga", 0.9983, 0.5097, 0.6046], ["Ga", 0.1639, 0.8372, 0.6026], ["Ga", 0.9991, 0.0022, 0.6068], ["Ga", 0.1712, 0.3384, 0.6067], ["Ga", 0.3379, 0.6783, 0.6026], ["Ga", 0.3338, 0.1689, 0.6073], ["Ga", 0.501, 0.5068, 0.6036], ["Ga", 0.6676, 0.8373, 0.6031], ["Ga", 0.5055, 0.0061, 0.6032], ["Ga", 0.6634, 0.3349, 0.6076], ["Ga", 0.8269, 0.6646, 0.6043], ["Ga", 0.8325, 0.1685, 0.6058], ["N", 0.1684, 0.6703, 0.5905], ["N", 0.3353, 0.0046, 0.5917], ["N", 0.1676, 0.1696, 0.5926], ["N", 0.333, 0.5064, 0.5917], ["N", 0.5023, 0.8395, 0.5889], ["N", 0.4981, 0.3365, 0.5926], ["N", 0.6657, 0.6712, 0.5899], ["N", 0.8353, 0.0046, 0.5915], ["N", 0.6696, 0.1745, 0.5911], ["N", 0.8272, 0.4983, 0.591], ["N", 0.993, 0.8342, 0.5912], ["N", 0.0023, 0.3393, 0.5942], ["Ga", 0.1667, 0.6668, 0.5485], ["Ga", 0.334, 0.0013, 0.5491], ["Ga", 0.167, 0.1667, 0.5499], ["Ga", 0.3331, 0.5004, 0.549], ["Ga", 0.5005, 0.8342, 0.5477], ["Ga", 0.5, 0.3331, 0.5498], ["Ga", 0.6668, 0.6673, 0.5483], ["Ga", 0.8342, 0.0009, 0.5492], ["Ga", 0.6676, 0.1684, 0.5491], ["Ga", 0.8317, 0.4991, 0.5491], ["Ga", 0.9982, 0.8336, 0.5491], ["Ga", 0.0005, 0.334, 0.5501], ["N", 0.0, 0.5, 0.5353], ["N", 0.1667, 0.8333, 0.5353], ["N", 0.0, 0.0, 0.5353], ["N", 0.1667, 0.3333, 0.5353], ["N", 0.3333, 0.6667, 0.5353], ["N", 0.3333, 0.1667, 0.5353], ["N", 0.5, 0.5, 0.5353], ["N", 0.6667, 0.8333, 0.5353], ["N", 0.5, 0.0, 0.5353], ["N", 0.6667, 0.3333, 0.5353], ["N", 0.8333, 0.6667, 0.5353], ["N", 0.8333, 0.1667, 0.5353], ["Ga", 0.0, 0.5, 0.4931], ["Ga", 0.1667, 0.8333, 0.4931], ["Ga", 0.0, 0.0, 0.4931], ["Ga", 0.1667, 0.3333, 0.4931], ["Ga", 0.3333, 0.6667, 0.4931], ["Ga", 0.3333, 0.1667, 0.4931], ["Ga", 0.5, 0.5, 0.4931], ["Ga", 0.6667, 0.8333, 0.4931], ["Ga", 0.5, 0.0, 0.4931], ["Ga", 0.6667, 0.3333, 0.4931], ["Ga", 0.8333, 0.6667, 0.4931], ["Ga", 0.8333, 0.1667, 0.4931], ["N", 0.1667, 0.6667, 0.4793], ["N", 0.3333, 1.0, 0.4793], ["N", 0.1667, 0.1667, 0.4793], ["N", 0.3333, 0.5, 0.4793], ["N", 0.5, 0.8333, 0.4793], ["N", 0.5, 0.3333, 0.4793], ["N", 0.6667, 0.6667, 0.4793], ["N", 0.8333, 1.0, 0.4793], ["N", 0.6667, 0.1667, 0.4793], ["N", 0.8333, 0.5, 0.4793], ["N", 0.0, 0.8333, 0.4793], ["N", 1.0, 0.3333, 0.4793], ["Ga", 0.1667, 0.6667, 0.4371], ["Ga", 0.3333, 1.0, 0.4371], ["Ga", 0.1667, 0.1667, 0.4371], ["Ga", 0.3333, 0.5, 0.4371], ["Ga", 0.5, 0.8333, 0.4371], ["Ga", 0.5, 0.3333, 0.4371], ["Ga", 0.6667, 0.6667, 0.4371], ["Ga", 0.8333, 1.0, 0.4371], ["Ga", 0.6667, 0.1667, 0.4371], ["Ga", 0.8333, 0.5, 0.4371], ["Ga", 0.0, 0.8333, 0.4371], ["Ga", 1.0, 0.3333, 0.4371], ["N", 0.0, 0.5, 0.4233], ["N", 0.1667, 0.8333, 0.4233], ["N", 0.0, 0.0, 0.4233], ["N", 0.1667, 0.3333, 0.4233], ["N", 0.3333, 0.6667, 0.4233], ["N", 0.3333, 0.1667, 0.4233], ["N", 0.5, 0.5, 0.4233], ["N", 0.6667, 0.8333, 0.4233], ["N", 0.5, 0.0, 0.4233], ["N", 0.6667, 0.3333, 0.4233], ["N", 0.8333, 0.6667, 0.4233], ["N", 0.8333, 0.1667, 0.4233], ["Ga", 0.0, 0.5, 0.3811], ["Ga", 0.1667, 0.8333, 0.3811], ["Ga", 0.0, 0.0, 0.3811], ["Ga", 0.1667, 0.3333, 0.3811], ["Ga", 0.3333, 0.6667, 0.3811], ["Ga", 0.3333, 0.1667, 0.3811], ["Ga", 0.5, 0.5, 0.3811], ["Ga", 0.6667, 0.8333, 0.3811], ["Ga", 0.5, 0.0, 0.3811], ["Ga", 0.6667, 0.3333, 0.3811], ["Ga", 0.8333, 0.6667, 0.3811], ["Ga", 0.8333, 0.1667, 0.3811], ["N", 0.1667, 0.6667, 0.3673], ["N", 0.3333, 1.0, 0.3673], ["N", 0.1667, 0.1667, 0.3673], ["N", 0.3333, 0.5, 0.3673], ["N", 0.5, 0.8333, 0.3673], ["N", 0.5, 0.3333, 0.3673], ["N", 0.6667, 0.6667, 0.3673], ["N", 0.8333, 1.0, 0.3673], ["N", 0.6667, 0.1667, 0.3673], ["N", 0.8333, 0.5, 0.3673], ["N", 0.0, 0.8333, 0.3673], ["N", 1.0, 0.3333, 0.3673], ["H", 0.3333, 1.0, 0.3453], ["H", 0.1667, 0.1667, 0.3453], ["H", 0.3333, 0.5, 0.3453], ["H", 0.5, 0.8333, 0.3453], ["H", 0.6667, 0.6667, 0.3453], ["H", 0.6667, 0.1667, 0.3453], ["H", 0.8333, 0.5, 0.3453], ["H", 0.0, 0.8333, 0.3453], ["H", 1.0, 0.3333, 0.3453], ["Ga", 0.0088, 0.5061, 0.0028], ["Ga", 0.1706, 0.8334, 0.0032], ["Ga", 0.0049, 0.0008, 0.9998], ["Ga", 0.1728, 0.3346, 0.0002], ["Ga", 0.3366, 0.6633, 0.0028], ["Ga", 0.3428, 0.1706, 0.9981], ["Ga", 0.507, 0.5014, 0.0082], ["Ga", 0.6715, 0.8331, 0.9996], ["Ga", 0.5005, 0.9972, 0.9995], ["Ga", 0.6716, 0.3279, 0.0009], ["Ga", 0.8374, 0.6605, 0.9942], ["Ga", 0.8368, 0.1647, 0.9979], ["N", 0.1754, 0.6695, 0.0162], ["N", 0.3372, 0.0032, 0.014], ["N", 0.1745, 0.169, 0.0132], ["N", 0.3382, 0.4982, 0.0156], ["N", 0.504, 0.831, 0.0139], ["N", 0.5072, 0.3339, 0.0142], ["N", 0.6755, 0.6681, 0.0131], ["N", 0.8372, 0.0003, 0.0129], ["N", 0.6695, 0.1608, 0.0144], ["N", 0.8358, 0.4979, 0.0133], ["N", 0.9982, 0.8291, 0.0129], ["N", 0.0041, 0.3334, 0.0127], ["Ga", 0.1677, 0.6673, 0.0576], ["Ga", 0.3345, 0.0009, 0.0561], ["Ga", 0.168, 0.1667, 0.0556], ["Ga", 0.3323, 0.4995, 0.0577], ["Ga", 0.5011, 0.8339, 0.0561], ["Ga", 0.5004, 0.3309, 0.057], ["Ga", 0.6707, 0.6695, 0.0563], ["Ga", 0.8341, 0.0009, 0.0556], ["Ga", 0.6673, 0.1653, 0.0561], ["Ga", 0.8331, 0.5006, 0.0557], ["Ga", 0.9986, 0.8323, 0.0554], ["Ga", 0.9997, 0.3324, 0.0557], ["N", 0.0, 0.5, 0.0698], ["N", 0.1667, 0.8333, 0.0698], ["N", 0.0, 0.0, 0.0698], ["N", 0.1667, 0.3333, 0.0698], ["N", 0.3333, 0.6667, 0.0698], ["N", 0.3333, 0.1667, 0.0698], ["N", 0.5, 0.5, 0.0698], ["N", 0.6667, 0.8333, 0.0698], ["N", 0.5, 0.0, 0.0698], ["N", 0.6667, 0.3333, 0.0698], ["N", 0.8333, 0.6667, 0.0698], ["N", 0.8333, 0.1667, 0.0698], ["Ga", 0.0, 0.5, 0.112], ["Ga", 0.1667, 0.8333, 0.112], ["Ga", 0.0, 0.0, 0.112], ["Ga", 0.1667, 0.3333, 0.112], ["Ga", 0.3333, 0.6667, 0.112], ["Ga", 0.3333, 0.1667, 0.112], ["Ga", 0.5, 0.5, 0.112], ["Ga", 0.6667, 0.8333, 0.112], ["Ga", 0.5, 0.0, 0.112], ["Ga", 0.6667, 0.3333, 0.112], ["Ga", 0.8333, 0.6667, 0.112], ["Ga", 0.8333, 0.1667, 0.112], ["N", 0.1667, 0.6667, 0.1258], ["N", 0.3333, 1.0, 0.1258], ["N", 0.1667, 0.1667, 0.1258], ["N", 0.3333, 0.5, 0.1258], ["N", 0.5, 0.8333, 0.1258], ["N", 0.5, 0.3333, 0.1258], ["N", 0.6667, 0.6667, 0.1258], ["N", 0.8333, 1.0, 0.1258], ["N", 0.6667, 0.1667, 0.1258], ["N", 0.8333, 0.5, 0.1258], ["N", 0.0, 0.8333, 0.1258], ["N", 1.0, 0.3333, 0.1258], ["Ga", 0.1667, 0.6667, 0.168], ["Ga", 0.3333, 1.0, 0.168], ["Ga", 0.1667, 0.1667, 0.168], ["Ga", 0.3333, 0.5, 0.168], ["Ga", 0.5, 0.8333, 0.168], ["Ga", 0.5, 0.3333, 0.168], ["Ga", 0.6667, 0.6667, 0.168], ["Ga", 0.8333, 1.0, 0.168], ["Ga", 0.6667, 0.1667, 0.168], ["Ga", 0.8333, 0.5, 0.168], ["Ga", 0.0, 0.8333, 0.168], ["Ga", 1.0, 0.3333, 0.168], ["N", 0.0, 0.5, 0.1819], ["N", 0.1667, 0.8333, 0.1819], ["N", 0.0, 0.0, 0.1819], ["N", 0.1667, 0.3333, 0.1819], ["N", 0.3333, 0.6667, 0.1819], ["N", 0.3333, 0.1667, 0.1819], ["N", 0.5, 0.5, 0.1819], ["N", 0.6667, 0.8333, 0.1819], ["N", 0.5, 0.0, 0.1819], ["N", 0.6667, 0.3333, 0.1819], ["N", 0.8333, 0.6667, 0.1819], ["N", 0.8333, 0.1667, 0.1819], ["Ga", 0.0, 0.5, 0.2241], ["Ga", 0.1667, 0.8333, 0.2241], ["Ga", 0.0, 0.0, 0.2241], ["Ga", 0.1667, 0.3333, 0.2241], ["Ga", 0.3333, 0.6667, 0.2241], ["Ga", 0.3333, 0.1667, 0.2241], ["Ga", 0.5, 0.5, 0.2241], ["Ga", 0.6667, 0.8333, 0.2241], ["Ga", 0.5, 0.0, 0.2241], ["Ga", 0.6667, 0.3333, 0.2241], ["Ga", 0.8333, 0.6667, 0.2241], ["Ga", 0.8333, 0.1667, 0.2241], ["N", 0.1667, 0.6667, 0.2379], ["N", 0.3333, 1.0, 0.2379], ["N", 0.1667, 0.1667, 0.2379], ["N", 0.3333, 0.5, 0.2379], ["N", 0.5, 0.8333, 0.2379], ["N", 0.5, 0.3333, 0.2379], ["N", 0.6667, 0.6667, 0.2379], ["N", 0.8333, 1.0, 0.2379], ["N", 0.6667, 0.1667, 0.2379], ["N", 0.8333, 0.5, 0.2379], ["N", 0.0, 0.8333, 0.2379], ["N", 1.0, 0.3333, 0.2379], ["H", 0.3333, 1.0, 0.2599], ["H", 0.1667, 0.1667, 0.2599], ["H", 0.3333, 0.5, 0.2599], ["H", 0.5, 0.8333, 0.2599], ["H", 0.6667, 0.6667, 0.2599], ["H", 0.6667, 0.1667, 0.2599], ["H", 0.8333, 0.5, 0.2599], ["H", 0.0, 0.8333, 0.2599], ["H", 1.0, 0.3333, 0.2599], ["N", 0.4156, 0.1082, 0.7342], ["Sc", 0.1719, 0.4185, 0.7241], ["O", 0.2008, 0.4647, 0.856], ["O", 0.2183, 0.3566, 0.6467], ["O", 0.1349, 0.8778, 0.7846], ["N", 0.124, 0.3376, 0.8006], ["N", 0.1324, 0.6002, 0.8081], ["B", 0.3328, 0.1651, 0.7225], ["N", 0.0917, 0.6922, 0.6854], ["B", 0.3649, 0.9581, 0.7333], ["O", 0.5684, 0.1642, 0.8322], ["O", 0.0258, 0.0255, 0.9605], ["O", 0.9762, 0.8552, 0.7329], ["O", 0.3819, 0.5367, 0.7096], ["N", 0.3757, 0.1883, 0.9573], ["Sc", 0.2709, 0.5377, 0.8156], ["O", 0.9252, 0.4297, 0.69], ["O", 0.8269, 0.9177, 0.6891], ["N", 0.4104, 0.338, 0.8736], ["O", 0.2192, 0.5784, 0.7512], ["Sc", 0.0248, 0.4345, 0.7781], ["N", 0.1006, 0.6744, 0.9194], ["O", 0.4839, 0.9663, 0.9606], ["B", 0.9067, 0.9634, 0.6675], ["O", 0.317, 0.924, 0.6835], ["O", 0.7333, 0.5914, 0.7597], ["B", 0.1973, 0.8685, 0.8503], ["N", 0.8248, 0.634, 0.9537], ["Sc", 0.9515, 0.5465, 0.8307], ["O", 0.4533, 0.4573, 0.7693], ["O", 0.6966, 0.4117, 0.7158], ["O", 0.6338, 0.8343, 0.6428], ["N", 0.4626, 0.9095, 0.7387], ["Sc", 0.9593, 0.1142, 0.9239], ["O", 0.8413, 0.3803, 0.7979], ["B", 0.1119, 0.6957, 0.9495], ["O", 0.8428, 0.0883, 0.8094], ["Sc", 0.3441, 0.5438, 0.6671], ["B", 0.7293, 0.2148, 0.9545], ["N", 0.5787, 0.5984, 0.9066], ["B", 0.1319, 0.7773, 0.8969], ["Sc", 0.781, 0.4407, 0.7549], ["O", 0.1462, 0.2464, 0.7529], ["Sc", 0.62, 0.4525, 0.8843], ["B", 0.1173, 0.1669, 0.7266], ["B", 0.682, 0.0975, 0.6576], ["O", 0.3852, 0.7265, 0.6443], ["Sc", 0.7922, 0.8799, 0.7332], ["B", 0.0565, 0.5435, 0.688], ["O", 0.0418, 0.0847, 0.7916], ["Sc", 0.1814, 0.0126, 0.9413], ["N", 0.653, 0.2793, 0.9595], ["B", 0.6094, 0.025, 0.7434], ["N", 0.8135, 0.8764, 0.7801], ["Sc", 0.9288, 0.7589, 0.7736], ["N", 0.8234, 0.1735, 0.9554], ["B", 0.1168, 0.9282, 0.7293], ["O", 0.6439, 0.3169, 0.6478], ["Sc", 0.465, 0.1085, 0.6702], ["O", 0.9869, 0.5695, 0.6417], ["B", 0.4653, 0.0269, 0.8295], ["Sc", 0.8638, 0.2177, 0.7068], ["O", 0.4467, 0.734, 0.9022], ["N", 0.5174, 0.9477, 0.8133], ["O", 0.0446, 0.5664, 0.9645], ["O", 0.8104, 0.1544, 0.6458], ["O", 0.5358, 0.3245, 0.9207], ["B", 0.4852, 0.8285, 0.8015], ["O", 0.6486, 0.5746, 0.6857], ["Sc", 0.0313, 0.2721, 0.846], ["B", 0.7565, 0.6156, 0.8312], ["O", 0.1615, 0.1464, 0.9129], ["O", 0.7873, 0.4043, 0.8965], ["O", 0.9059, 0.3658, 0.8559], ["Sc", 0.6232, 0.6659, 0.7839], ["Sc", 0.4255, 0.7003, 0.7412], ["O", 0.3891, 0.292, 0.7098], ["B", 0.0742, 0.6997, 0.6543], ["O", 0.6585, 0.816, 0.9594], ["N", 0.4495, 0.7051, 0.7894], ["Sc", 0.4938, 0.8198, 0.9422], ["N", 0.3219, 0.9733, 0.8371], ["B", 0.1114, 0.2275, 0.7831], ["O", 0.1686, 0.8247, 0.9627], ["B", 0.4394, 0.3318, 0.7773], ["Sc", 0.8837, 0.5043, 0.9337], ["Sc", 0.1817, 0.1833, 0.6686], ["O", 0.6672, 0.1359, 0.6851], ["O", 0.6089, 0.7107, 0.7376], ["O", 0.1822, 0.1763, 0.8463], ["Sc", 0.7714, 0.4678, 0.6751], ["O", 0.1663, 0.5191, 0.6873], ["Sc", 0.1934, 0.5741, 0.8906], ["B", 0.5183, 0.2575, 0.946], ["O", 0.3338, 0.1571, 0.648], ["B", 0.3016, 0.2612, 0.8582], ["O", 0.7762, 0.5562, 0.8554], ["O", 0.983, 0.6047, 0.761], ["O", 0.8867, 0.9184, 0.9095], ["B", 0.5199, 0.8498, 0.6452], ["N", 0.3183, 0.4992, 0.9179], ["O", 0.728, 0.0244, 0.7333], ["O", 0.1387, 0.9036, 0.9039], ["B", 0.5335, 0.1878, 0.753], ["O", 0.1368, 0.8225, 0.641], ["N", 0.0615, 0.2085, 0.7041], ["Sc", 0.7506, 0.7425, 0.931], ["O", 0.3393, 0.2267, 0.7924], ["N", 0.0061, 0.0225, 0.6477], ["O", 0.085, 0.8994, 0.8464], ["B", 0.6418, 0.5903, 0.657], ["B", 0.4581, 0.6135, 0.907], ["O", 0.6391, 0.6172, 0.8245], ["O", 0.5133, 0.5431, 0.6439], ["O", 0.5505, 0.3121, 0.7656], ["B", 0.893, 0.3857, 0.885], ["Sc", 0.0457, 0.9993, 0.8786], ["O", 0.9693, 0.142, 0.8795], ["Sc", 0.5617, 0.4938, 0.725], ["O", 0.8714, 0.6638, 0.813], ["N", 0.6348, 0.1502, 0.7592], ["N", 0.2092, 0.8618, 0.729], ["Sc", 0.2068, 0.0397, 0.8114], ["O", 0.9558, 0.3395, 0.7399], ["O", 0.3379, 0.6334, 0.9622], ["N", 0.1807, 0.0769, 0.723], ["O", 0.997, 0.4046, 0.9039], ["B", 0.2066, 0.821, 0.6978], ["B", 0.2842, 0.503, 0.9476], ["Sc", 0.7025, 0.1614, 0.8038], ["O", 0.2077, 0.3762, 0.9611], ["N", 0.1619, 0.7451, 0.8688], ["Sc", 0.3471, 0.3236, 0.9179], ["B", 0.8859, 0.0093, 0.7941], ["O", 0.7657, 0.6243, 0.643], ["Sc", 0.1824, 0.7329, 0.772], ["N", 0.5408, 0.9936, 0.6445]]}, "structure_after_r2scan": {"lattice_angstrom": [[9.567, 5.524, 0.0], [-9.567, 5.524, 0.0], [0.0, 0.0, 46.365]], "sites_fractional": [["Ga", 0.9948, 0.5047, 0.6042], ["Ga", 0.1597, 0.8325, 0.6033], ["Ga", 0.9962, 0.999, 0.6075], ["Ga", 0.1688, 0.3343, 0.6069], ["Ga", 0.3348, 0.6743, 0.6029], ["Ga", 0.3312, 0.1646, 0.6076], ["Ga", 0.4983, 0.5036, 0.6041], ["Ga", 0.6648, 0.8343, 0.6033], ["Ga", 0.5016, 0.0025, 0.6037], ["Ga", 0.6608, 0.3319, 0.6078], ["Ga", 0.8245, 0.6616, 0.6049], ["Ga", 0.8285, 0.165, 0.6063], ["N", 0.1658, 0.667, 0.5904], ["N", 0.3313, 0.9997, 0.5918], ["N", 0.1651, 0.166, 0.5927], ["N", 0.3306, 0.5032, 0.5917], ["N", 0.4994, 0.8363, 0.5889], ["N", 0.4951, 0.3335, 0.5926], ["N", 0.6633, 0.6684, 0.5901], ["N", 0.8327, 0.0019, 0.5916], ["N", 0.6661, 0.1708, 0.5911], ["N", 0.8246, 0.4962, 0.5908], ["N", 0.9903, 0.8318, 0.5912], ["N", 0.9994, 0.3349, 0.594], ["Ga", 0.1667, 0.6667, 0.5486], ["Ga", 0.3334, 0.0006, 0.5495], ["Ga", 0.1666, 0.1662, 0.5502], ["Ga", 0.3328, 0.5001, 0.5493], ["Ga", 0.5002, 0.834, 0.548], ["Ga", 0.4996, 0.3327, 0.5501], ["Ga", 0.6667, 0.6671, 0.5486], ["Ga", 0.834, 0.0006, 0.5496], ["Ga", 0.6671, 0.168, 0.5494], ["Ga", 0.8311, 0.499, 0.5492], ["Ga", 0.9976, 0.8333, 0.5494], ["Ga", 0.0001, 0.3332, 0.5503], ["N", 0.0, 0.5, 0.5353], ["N", 0.1667, 0.8333, 0.5353], ["N", 0.0, 0.0, 0.5353], ["N", 0.1667, 0.3333, 0.5353], ["N", 0.3333, 0.6667, 0.5353], ["N", 0.3333, 0.1667, 0.5353], ["N", 0.5, 0.5, 0.5353], ["N", 0.6667, 0.8333, 0.5353], ["N", 0.5, 0.0, 0.5353], ["N", 0.6667, 0.3333, 0.5353], ["N", 0.8333, 0.6667, 0.5353], ["N", 0.8333, 0.1667, 0.5353], ["Ga", 0.0, 0.5, 0.4931], ["Ga", 0.1667, 0.8333, 0.4931], ["Ga", 0.0, 0.0, 0.4931], ["Ga", 0.1667, 0.3333, 0.4931], ["Ga", 0.3333, 0.6667, 0.4931], ["Ga", 0.3333, 0.1667, 0.4931], ["Ga", 0.5, 0.5, 0.4931], ["Ga", 0.6667, 0.8333, 0.4931], ["Ga", 0.5, 0.0, 0.4931], ["Ga", 0.6667, 0.3333, 0.4931], ["Ga", 0.8333, 0.6667, 0.4931], ["Ga", 0.8333, 0.1667, 0.4931], ["N", 0.1667, 0.6667, 0.4793], ["N", 0.3333, 1.0, 0.4793], ["N", 0.1667, 0.1667, 0.4793], ["N", 0.3333, 0.5, 0.4793], ["N", 0.5, 0.8333, 0.4793], ["N", 0.5, 0.3333, 0.4793], ["N", 0.6667, 0.6667, 0.4793], ["N", 0.8333, 1.0, 0.4793], ["N", 0.6667, 0.1667, 0.4793], ["N", 0.8333, 0.5, 0.4793], ["N", 0.0, 0.8333, 0.4793], ["N", 1.0, 0.3333, 0.4793], ["Ga", 0.1667, 0.6667, 0.4371], ["Ga", 0.3333, 1.0, 0.4371], ["Ga", 0.1667, 0.1667, 0.4371], ["Ga", 0.3333, 0.5, 0.4371], ["Ga", 0.5, 0.8333, 0.4371], ["Ga", 0.5, 0.3333, 0.4371], ["Ga", 0.6667, 0.6667, 0.4371], ["Ga", 0.8333, 1.0, 0.4371], ["Ga", 0.6667, 0.1667, 0.4371], ["Ga", 0.8333, 0.5, 0.4371], ["Ga", 0.0, 0.8333, 0.4371], ["Ga", 1.0, 0.3333, 0.4371], ["N", 0.0, 0.5, 0.4233], ["N", 0.1667, 0.8333, 0.4233], ["N", 0.0, 0.0, 0.4233], ["N", 0.1667, 0.3333, 0.4233], ["N", 0.3333, 0.6667, 0.4233], ["N", 0.3333, 0.1667, 0.4233], ["N", 0.5, 0.5, 0.4233], ["N", 0.6667, 0.8333, 0.4233], ["N", 0.5, 0.0, 0.4233], ["N", 0.6667, 0.3333, 0.4233], ["N", 0.8333, 0.6667, 0.4233], ["N", 0.8333, 0.1667, 0.4233], ["Ga", 0.0, 0.5, 0.3811], ["Ga", 0.1667, 0.8333, 0.3811], ["Ga", 0.0, 0.0, 0.3811], ["Ga", 0.1667, 0.3333, 0.3811], ["Ga", 0.3333, 0.6667, 0.3811], ["Ga", 0.3333, 0.1667, 0.3811], ["Ga", 0.5, 0.5, 0.3811], ["Ga", 0.6667, 0.8333, 0.3811], ["Ga", 0.5, 0.0, 0.3811], ["Ga", 0.6667, 0.3333, 0.3811], ["Ga", 0.8333, 0.6667, 0.3811], ["Ga", 0.8333, 0.1667, 0.3811], ["N", 0.1667, 0.6667, 0.3673], ["N", 0.3333, 1.0, 0.3673], ["N", 0.1667, 0.1667, 0.3673], ["N", 0.3333, 0.5, 0.3673], ["N", 0.5, 0.8333, 0.3673], ["N", 0.5, 0.3333, 0.3673], ["N", 0.6667, 0.6667, 0.3673], ["N", 0.8333, 1.0, 0.3673], ["N", 0.6667, 0.1667, 0.3673], ["N", 0.8333, 0.5, 0.3673], ["N", 0.0, 0.8333, 0.3673], ["N", 1.0, 0.3333, 0.3673], ["H", 0.3333, 1.0, 0.3453], ["H", 0.1667, 0.1667, 0.3453], ["H", 0.3333, 0.5, 0.3453], ["H", 0.5, 0.8333, 0.3453], ["H", 0.6667, 0.6667, 0.3453], ["H", 0.6667, 0.1667, 0.3453], ["H", 0.8333, 0.5, 0.3453], ["H", 0.0, 0.8333, 0.3453], ["H", 1.0, 0.3333, 0.3453], ["Ga", 0.0052, 0.504, 0.0025], ["Ga", 0.1683, 0.8317, 0.002], ["Ga", 0.0035, 0.0012, 0.9993], ["Ga", 0.1724, 0.3352, 0.9989], ["Ga", 0.335, 0.6628, 0.0024], ["Ga", 0.3394, 0.1696, 0.9977], ["Ga", 0.5062, 0.5012, 0.0071], ["Ga", 0.6711, 0.8324, 0.0004], ["Ga", 0.4993, 0.9979, 0.9992], ["Ga", 0.668, 0.3278, 0.9995], ["Ga", 0.834, 0.6609, 0.994], ["Ga", 0.8338, 0.1638, 0.9974], ["N", 0.1731, 0.668, 0.0157], ["N", 0.3346, 0.0011, 0.0137], ["N", 0.1729, 0.1702, 0.0131], ["N", 0.3372, 0.4981, 0.0152], ["N", 0.5022, 0.8307, 0.0139], ["N", 0.5053, 0.3334, 0.014], ["N", 0.6738, 0.6673, 0.0139], ["N", 0.8365, 0.0011, 0.0131], ["N", 0.6679, 0.1624, 0.0141], ["N", 0.8329, 0.4965, 0.0132], ["N", 0.9978, 0.8296, 0.0127], ["N", 0.0033, 0.3326, 0.0123], ["Ga", 0.1675, 0.6674, 0.0571], ["Ga", 0.3339, 0.0005, 0.0556], ["Ga", 0.1678, 0.1671, 0.0552], ["Ga", 0.3322, 0.4993, 0.0572], ["Ga", 0.5007, 0.834, 0.0559], ["Ga", 0.5005, 0.3311, 0.0565], ["Ga", 0.6702, 0.6688, 0.0563], ["Ga", 0.8343, 0.0012, 0.0554], ["Ga", 0.6671, 0.1658, 0.0556], ["Ga", 0.8323, 0.5001, 0.0553], ["Ga", 0.9985, 0.8323, 0.055], ["Ga", 0.9998, 0.3322, 0.0552], ["N", 0.0, 0.5, 0.0698], ["N", 0.1667, 0.8333, 0.0698], ["N", 0.0, 0.0, 0.0698], ["N", 0.1667, 0.3333, 0.0698], ["N", 0.3333, 0.6667, 0.0698], ["N", 0.3333, 0.1667, 0.0698], ["N", 0.5, 0.5, 0.0698], ["N", 0.6667, 0.8333, 0.0698], ["N", 0.5, 0.0, 0.0698], ["N", 0.6667, 0.3333, 0.0698], ["N", 0.8333, 0.6667, 0.0698], ["N", 0.8333, 0.1667, 0.0698], ["Ga", 0.0, 0.5, 0.112], ["Ga", 0.1667, 0.8333, 0.112], ["Ga", 0.0, 0.0, 0.112], ["Ga", 0.1667, 0.3333, 0.112], ["Ga", 0.3333, 0.6667, 0.112], ["Ga", 0.3333, 0.1667, 0.112], ["Ga", 0.5, 0.5, 0.112], ["Ga", 0.6667, 0.8333, 0.112], ["Ga", 0.5, 0.0, 0.112], ["Ga", 0.6667, 0.3333, 0.112], ["Ga", 0.8333, 0.6667, 0.112], ["Ga", 0.8333, 0.1667, 0.112], ["N", 0.1667, 0.6667, 0.1258], ["N", 0.3333, 1.0, 0.1258], ["N", 0.1667, 0.1667, 0.1258], ["N", 0.3333, 0.5, 0.1258], ["N", 0.5, 0.8333, 0.1258], ["N", 0.5, 0.3333, 0.1258], ["N", 0.6667, 0.6667, 0.1258], ["N", 0.8333, 1.0, 0.1258], ["N", 0.6667, 0.1667, 0.1258], ["N", 0.8333, 0.5, 0.1258], ["N", 0.0, 0.8333, 0.1258], ["N", 1.0, 0.3333, 0.1258], ["Ga", 0.1667, 0.6667, 0.168], ["Ga", 0.3333, 1.0, 0.168], ["Ga", 0.1667, 0.1667, 0.168], ["Ga", 0.3333, 0.5, 0.168], ["Ga", 0.5, 0.8333, 0.168], ["Ga", 0.5, 0.3333, 0.168], ["Ga", 0.6667, 0.6667, 0.168], ["Ga", 0.8333, 1.0, 0.168], ["Ga", 0.6667, 0.1667, 0.168], ["Ga", 0.8333, 0.5, 0.168], ["Ga", 0.0, 0.8333, 0.168], ["Ga", 1.0, 0.3333, 0.168], ["N", 0.0, 0.5, 0.1819], ["N", 0.1667, 0.8333, 0.1819], ["N", 0.0, 0.0, 0.1819], ["N", 0.1667, 0.3333, 0.1819], ["N", 0.3333, 0.6667, 0.1819], ["N", 0.3333, 0.1667, 0.1819], ["N", 0.5, 0.5, 0.1819], ["N", 0.6667, 0.8333, 0.1819], ["N", 0.5, 0.0, 0.1819], ["N", 0.6667, 0.3333, 0.1819], ["N", 0.8333, 0.6667, 0.1819], ["N", 0.8333, 0.1667, 0.1819], ["Ga", 0.0, 0.5, 0.2241], ["Ga", 0.1667, 0.8333, 0.2241], ["Ga", 0.0, 0.0, 0.2241], ["Ga", 0.1667, 0.3333, 0.2241], ["Ga", 0.3333, 0.6667, 0.2241], ["Ga", 0.3333, 0.1667, 0.2241], ["Ga", 0.5, 0.5, 0.2241], ["Ga", 0.6667, 0.8333, 0.2241], ["Ga", 0.5, 0.0, 0.2241], ["Ga", 0.6667, 0.3333, 0.2241], ["Ga", 0.8333, 0.6667, 0.2241], ["Ga", 0.8333, 0.1667, 0.2241], ["N", 0.1667, 0.6667, 0.2379], ["N", 0.3333, 1.0, 0.2379], ["N", 0.1667, 0.1667, 0.2379], ["N", 0.3333, 0.5, 0.2379], ["N", 0.5, 0.8333, 0.2379], ["N", 0.5, 0.3333, 0.2379], ["N", 0.6667, 0.6667, 0.2379], ["N", 0.8333, 1.0, 0.2379], ["N", 0.6667, 0.1667, 0.2379], ["N", 0.8333, 0.5, 0.2379], ["N", 0.0, 0.8333, 0.2379], ["N", 1.0, 0.3333, 0.2379], ["H", 0.3333, 1.0, 0.2599], ["H", 0.1667, 0.1667, 0.2599], ["H", 0.3333, 0.5, 0.2599], ["H", 0.5, 0.8333, 0.2599], ["H", 0.6667, 0.6667, 0.2599], ["H", 0.6667, 0.1667, 0.2599], ["H", 0.8333, 0.5, 0.2599], ["H", 0.0, 0.8333, 0.2599], ["H", 1.0, 0.3333, 0.2599], ["N", 0.4027, 0.0925, 0.7309], ["Sc", 0.1599, 0.4024, 0.7242], ["O", 0.179, 0.4413, 0.8552], ["O", 0.2161, 0.3497, 0.6465], ["O", 0.1148, 0.8585, 0.7844], ["N", 0.1059, 0.3181, 0.7998], ["N", 0.1116, 0.579, 0.8078], ["B", 0.3147, 0.1463, 0.7204], ["N", 0.0751, 0.6743, 0.6851], ["B", 0.3489, 0.9415, 0.7323], ["O", 0.5528, 0.1498, 0.8322], ["O", 0.0233, 0.0259, 0.9604], ["O", 0.9586, 0.8379, 0.7327], ["O", 0.3689, 0.519, 0.7098], ["N", 0.3677, 0.1834, 0.9574], ["Sc", 0.2517, 0.5174, 0.8151], ["O", 0.913, 0.4124, 0.6896], ["O", 0.8187, 0.9205, 0.6892], ["N", 0.3921, 0.325, 0.8711], ["O", 0.2017, 0.5605, 0.7512], ["Sc", 0.0077, 0.4148, 0.7772], ["N", 0.0856, 0.6591, 0.919], ["O", 0.4908, 0.9741, 0.9603], ["B", 0.9024, 0.9645, 0.6682], ["O", 0.2997, 0.9037, 0.6826], ["O", 0.7135, 0.5725, 0.7594], ["B", 0.1828, 0.8517, 0.8502], ["N", 0.8091, 0.628, 0.9542], ["Sc", 0.9237, 0.5184, 0.8291], ["O", 0.432, 0.4396, 0.7687], ["O", 0.6809, 0.3974, 0.7152], ["O", 0.6269, 0.829, 0.6426], ["N", 0.4458, 0.8928, 0.7383], ["Sc", 0.95, 0.1047, 0.9223], ["O", 0.8222, 0.36, 0.7972], ["B", 0.1012, 0.6856, 0.9488], ["O", 0.8263, 0.0725, 0.8095], ["Sc", 0.3358, 0.5347, 0.6678], ["B", 0.7214, 0.209, 0.954], ["N", 0.5568, 0.5351, 0.9102], ["B", 0.123, 0.764, 0.8966], ["Sc", 0.763, 0.422, 0.7547], ["O", 0.1285, 0.2274, 0.7525], ["Sc", 0.6, 0.4075, 0.8825], ["B", 0.1007, 0.1494, 0.7263], ["B", 0.6711, 0.0912, 0.6576], ["O", 0.3786, 0.7188, 0.6441], ["Sc", 0.7757, 0.8646, 0.7333], ["B", 0.0435, 0.5269, 0.6879], ["O", 0.0227, 0.0654, 0.7911], ["Sc", 0.1739, 0.0085, 0.9399], ["N", 0.6478, 0.2789, 0.9578], ["B", 0.5922, 0.0093, 0.7431], ["N", 0.7937, 0.8586, 0.7801], ["Sc", 0.9104, 0.7409, 0.7735], ["N", 0.8172, 0.17, 0.9555], ["B", 0.0999, 0.9108, 0.7291], ["O", 0.6396, 0.3113, 0.6474], ["Sc", 0.4491, 0.092, 0.6726], ["O", 0.9794, 0.5537, 0.6413], ["B", 0.4481, 0.0125, 0.8293], ["Sc", 0.8511, 0.1993, 0.7064], ["O", 0.5328, 0.7436, 0.9075], ["N", 0.4977, 0.9326, 0.8127], ["O", 0.0309, 0.5571, 0.9642], ["O", 0.8003, 0.1489, 0.6458], ["O", 0.5029, 0.2583, 0.9153], ["B", 0.4665, 0.8119, 0.8016], ["O", 0.642, 0.5692, 0.6861], ["Sc", 0.0092, 0.2475, 0.8443], ["B", 0.7346, 0.5917, 0.8309], ["O", 0.153, 0.1408, 0.912], ["O", 0.7774, 0.3887, 0.8976], ["O", 0.889, 0.3467, 0.8564], ["Sc", 0.6058, 0.6488, 0.7847], ["Sc", 0.4095, 0.6848, 0.7421], ["O", 0.3675, 0.2686, 0.7056], ["B", 0.0606, 0.684, 0.6543], ["O", 0.6563, 0.81, 0.9611], ["N", 0.4324, 0.6883, 0.7896], ["Sc", 0.4987, 0.8207, 0.9433], ["N", 0.3053, 0.9597, 0.837], ["B", 0.0941, 0.2079, 0.7825], ["O", 0.1617, 0.8167, 0.9617], ["B", 0.4181, 0.3133, 0.776], ["Sc", 0.8656, 0.4968, 0.9347], ["Sc", 0.1815, 0.1783, 0.6696], ["O", 0.6548, 0.1262, 0.6852], ["O", 0.5928, 0.6949, 0.7376], ["O", 0.1608, 0.1559, 0.8454], ["Sc", 0.7631, 0.4578, 0.6757], ["O", 0.1561, 0.5067, 0.6875], ["Sc", 0.163, 0.5439, 0.8891], ["B", 0.503, 0.2338, 0.9438], ["O", 0.3271, 0.144, 0.6475], ["B", 0.2804, 0.2427, 0.8569], ["O", 0.7532, 0.5249, 0.8541], ["O", 0.9635, 0.5851, 0.7606], ["O", 0.879, 0.9032, 0.9102], ["B", 0.5124, 0.8434, 0.6453], ["N", 0.317, 0.5127, 0.916], ["O", 0.7106, 0.008, 0.7333], ["O", 0.133, 0.8927, 0.9034], ["B", 0.5154, 0.172, 0.7511], ["O", 0.1184, 0.8073, 0.641], ["N", 0.0508, 0.1955, 0.7033], ["Sc", 0.7278, 0.7272, 0.9294], ["O", 0.3198, 0.2063, 0.7911], ["N", 0.0015, 0.0188, 0.648], ["O", 0.0675, 0.8784, 0.8464], ["B", 0.6366, 0.5845, 0.6574], ["B", 0.4718, 0.5989, 0.9092], ["O", 0.6193, 0.5985, 0.8251], ["O", 0.5085, 0.5381, 0.6441], ["O", 0.528, 0.2953, 0.763], ["B", 0.8783, 0.3644, 0.8857], ["Sc", 0.0346, 0.9831, 0.8785], ["O", 0.9514, 0.1209, 0.8787], ["Sc", 0.549, 0.4816, 0.7252], ["O", 0.8487, 0.6414, 0.8124], ["N", 0.6157, 0.1349, 0.7585], ["N", 0.1932, 0.8456, 0.7284], ["Sc", 0.1877, 0.0211, 0.8113], ["O", 0.9388, 0.3203, 0.7392], ["O", 0.3362, 0.6373, 0.9617], ["N", 0.1641, 0.0592, 0.7227], ["O", 0.9817, 0.3763, 0.904], ["B", 0.1895, 0.8032, 0.6975], ["B", 0.2837, 0.5088, 0.9462], ["Sc", 0.6818, 0.1414, 0.8035], ["O", 0.2124, 0.3814, 0.9598], ["N", 0.1534, 0.7304, 0.8688], ["Sc", 0.3461, 0.3229, 0.9158], ["B", 0.8683, 0.992, 0.7941], ["O", 0.7605, 0.618, 0.6433], ["Sc", 0.1629, 0.7144, 0.7723], ["N", 0.5319, 0.9865, 0.6446]]}, "definitions": "The barrier for holes is the channel's valence edge less the insulator's, and that for electrons is the insulator's conduction edge less the channel's. By our own rule, the glass's valence edge passes over one filled level for every 20 anions, which in oxides usually puts it 0.2 to 0.7 eV under the highest, and with nitrogen can put it further. Its conduction edge passes over up to as many empty levels that are spread over fewer than ten atoms.", "run_times": ["r²SCAN and HSE06 on the channel's crystal (4 atoms): 11 s on 16 vCPUs (Intel Xeon).", "melt, quench and vibrations of the glass with PET-MAD, 6 runs (120 atoms): 2,252 to 2,642 s each on 4 vCPUs (AMD EPYC).", "r²SCAN relaxation of the glass in the DFT code, 6 runs (120 atoms): 533 to 1,695 s each on 16 vCPUs (AMD EPYC, Intel Xeon).", "levels of the glass in the DFT code, once with HSE06 and twice with dielectric-dependent PBE0, 6 runs (120 atoms): 348 to 788 s each on 16 vCPUs (Intel Xeon).", "melt and quench of the insulator on the channel with PET-MAD, 10 runs (305 atoms): 842 to 1,966 s each on 16 vCPUs (AMD EPYC, Intel Xeon).", "r²SCAN relaxation of the stack in the DFT code, 10 runs (395 atoms): 420 to 1,782 s each on 16 vCPUs (Intel Xeon)."]}